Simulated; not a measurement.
{"formula": "CaAgAuSi2", "space_group": "I-4m2", "property": "optical response and colour of a metal", "method": {"name": "r²SCAN", "program": "dft", "known_error": "In our tests on 21 metals, its reflectance near 633 nm missed the measured one by 4 percentage points in the median, but by 19 to 28 in copper, TiN and AuAl₂, and in an earlier test by 38 in VN."}, "notes": ["The spectrum is that of independent particles, without local fields or spin–orbit coupling. The free electrons' damping isn't calculated, but taken as 0.1 eV. The transitions between bands are smeared by 0.1 eV, and their lifetimes, which would smooth peaks and dips, are left out.", "A reflectance is a flat surface's at normal incidence, and the colour is that of its mirror reflection in daylight. They and ε are means over polarisations. The film is free-standing and has that mean ε, and the sunlight is AM1.5G. The sphere is far smaller than the wavelength, and a value for a range is a mean over photon energy. The dip is the lowest clear local minimum from 390 to 750 nm, and its place is only rough.", "r²SCAN puts the filled d bands of Ag and Au too high, so any transitions from them begin too low, in a true metal by some tenths of an eV.", "The lowest plasmon is taken as the first energy at which ε₁ rises through zero with an ε₂ under 2, or under 5 if that zero is sharp. The strongest peak of energy loss can lie far higher. Over 8 eV ε₁ often grazes zero, so the plasmon can be many eV wide, and another zero could have counted. Its energy hasn't been tested against measurement."], "structure": {"cell": {"a": 4.284, "c": 10.289}, "sites": [["Ca", "2a", 0, 0, 0], ["Ag", "2c", 0, 0.5, 0.25], ["Au", "2d", 0, 0.5, 0.75], ["Si", "4e", 0, 0, 0.3884]], "relaxed_in": "r²SCAN", "starting_structure": "a calculated one from the Open Quantum Materials Database"}, "values": {"unscreened_plasma_energy_of_free_electrons_eV": 5.57, "least_unscreened_plasma_energy_over_polarisations_eV": 5.24, "polarisation_of_plasmon_and_onset": "along c", "lowest_plasmon_eV": 14.06, "interband_onset_eV": null, "reflectance_percent": {"450 nm": 43, "550 nm": 38, "633 nm": 39, "650 nm": 42}, "permittivity_at_633_nm": {"ε1": -0.25, "ε2": 7.4}, "dip_in_reflectance": {"wavelength_nm": 600, "reflectance_percent": 34}, "interband_ε2": {"0.5 eV": 22, "0.75 eV": 18, "1 eV": 21, "1.25 eV": 12, "1.5 eV": 11, "2 eV": 6.8, "3 eV": 14, "5 eV": 7.2}, "plasmonic_quality_−ε1/ε2_at_633_nm": 0.03, "colour_CIELAB": {"L*": 68, "a*": 0, "b*": -6, "C*": 6}, "sunlight_absorbed_by_an_opaque_piece_percent": 45, "daylight_through_a_10_nm_film_percent": 43, "width_of_hyperbolic_range_eV": 0.0, "absorption_of_a_small_sphere_in_water_um2_per_um3": {"400 to 700 nm": 17, "700 to 1350 nm": 9.8}, "mean_interband_ε2_from_800_to_2500_nm": 16}, "ground_state": {"method": "r²SCAN", "program": "dft", "energy_above_hull_meV_per_atom": 30, "magnetic_order": "none"}, "notes_on_the_results": {"notes": ["The free electrons' plasma energy is 5.57 eV (5.2 across c and 6.2 along c). The plasmon is given for light polarised along c, where the crystal conducts best. With the transitions between bands, the lowest plasmon lies at 14.06 eV, where that polarisation's ε₁ rises through zero and ε₂, with the free electrons' part, is 0.88.", "Up to 8 eV, the mean ε₂ of the transitions between bands has local peaks of 22 at 0.4 eV and 14 at 3.1 eV. For light polarised along c, the ε₂ of the transitions between bands is already over 1 at 0.3 eV, the lowest energy that is looked at, so no onset is given. A clear window, in which it stays under 1 just above the plasmon, is looked for only where the plasmon lies under 5 eV.", "At 633 nm, by axis, ε is 2.5 + 6.5i across c and −5.7 + 9.1i along c. Depending on the polarisation, it reflects 30% across c and 57% along c, a contrast of 28 points by the unrounded values.", "Between 0.5 and 5 eV, a small sphere of it in water absorbs with its most prominent peak at 1.95 eV, where its cross-section for each volume is 19 μm² per μm³ and ε is −5.9 + 9.2i for the polarisation that absorbs most. By 5 eV that cross-section has risen further, to 71. The sphere's plasmon needs ε₁ near −3.5 and a small ε₂.", "From 1.78 eV to 3.73 eV, ε₁ is negative for one polarisation and positive for another. But to count as hyperbolic it has to be larger in size than ε₂ in both, and no such range is 0.05 eV wide. Within that stretch it comes nearest at 2.00 eV, where ε is 3.2 + 6.3i across c and −4.4 + 9.0i along c."]}, "run_times": {"this_property": ["r²SCAN single point with independent-particle optics (5 atoms, 600 k-points, 63 bands, k·p interpolation between the k-points): 37 s on 4 vCPUs (AMD EPYC)."]}}